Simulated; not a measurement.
{"formula": "Pt3Si", "space_group": "I4/mcm", "property": "plasma frequency and Fermi velocity", "method": {"name": "r²SCAN", "program": "The DFT code and BoltzTraP2 26.3.1", "known_error": "In our tests on 28 metals, its plasma frequencies missed the measured ones by 13% in the median and were mostly too high, most of all in the magnets Fe and FeSn, at 1.7 and 2.6 times the measured."}, "notes": ["BoltzTraP2 interpolated the bands from 1063 irreducible k-points. The sums over the Fermi surface are at 300 K, without spin–orbit coupling. The plasma frequency is Drude's, unscreened. All electrons are taken to have one mean free path λ, which isn't calculated. Correlations that make electrons heavier are left out."], "caution": "The crystal's structure or ground state is in some doubt; see the notes after the results.", "values": {"plasma_frequency_eV": 2.56, "rms_fermi_velocity_1e5_m_per_s": 4.44, "resistivity_times_mean_free_path_1e-16_ohm_m2": 35.2, "lowest_plasma_frequency_eV": 2.25, "highest_plasma_frequency_eV": 2.7, "resistivity_times_mean_free_path_along_best_axis_1e-16_ohm_m2": 32.0, "resistivity_times_mean_free_path_along_worst_axis_1e-16_ohm_m2": 43.8}, "structure": {"cell": {"a": 5.491, "c": 7.816}, "sites": [["Pt", "4a", 0, 0, 0.25], ["Pt", "8h", 0.1811, 0.6811, 0], ["Si", "4b", 0, 0.5, 0.25]], "relaxed_in": "r²SCAN", "starting_structure": "a guess, made by putting other elements into another crystal's structure, and relaxing or resizing it with learned potentials"}, "ground_state": {"method": "r²SCAN", "program": "dft", "energy_above_hull_meV_per_atom": 109, "magnetic_order": "none"}, "notes_on_the_results": {"notes": ["The plasma frequency is 2.70 eV in the ab plane and 2.25 along c, with a root mean square of 2.56. On their own k-mesh, these sums have 0.19 states per eV and atom at the Fermi level.", "The resistivity times λ is 32.0 × 10⁻¹⁶ Ω m² in the ab plane and 43.8 along c, with a harmonic mean of 35.2.", "The remaining notes are on the crystal's structure and ground state.", "Another structure of this formula, one from the Materials Project in space group Pnma, lies 37 meV per atom below the crystal."]}, "run_times": {"this_property": ["r²SCAN single point with band energies, 2 runs (8 atoms, 7×7×7 k-mesh): 14 s (bands at 66 k-points) and 19 s (bands at 163 k-points) on 4 vCPUs (AMD EPYC).", "r²SCAN single point with band energies, 5 runs (8 atoms, 7×7×7 k-mesh): from 9 s (bands at 405 k-points) to 17 s (bands at 1,063 k-points) on 16 vCPUs (AMD EPYC), summing to 59 s.", "BoltzTraP2, band interpolation and Boltzmann transport, 4 runs (8 atoms, 4 bands): from 3 s (66 irreducible k-points) to 13 s (1,063 irreducible k-points) on 4 vCPUs (AMD EPYC), summing to 25 s.", "Together these used 20 vCPU-minutes."]}}